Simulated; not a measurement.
{"formula": "PuH3", "space_group": "P6_3/mmc", "property": "surface energy and band edges", "of": {"face": "(0 0 0 1)", "termination": "H, with PuH at 1.06 Å beneath it as cut"}, "method": {"name": "r²SCAN on a slab, with HSE06 for the band edges that are marked so", "program": "dft", "known_error": "Magnets with a gap are untested, and on ten faces of other crystals ionisation energies were on average 0.8 eV too low in r²SCAN and 0.4 eV off in HSE06, and up to 1.7 and 1.1 too low."}, "notes": ["The slab was started in the crystal's magnetic order, and no other was tried at the face.", "Its f electrons can settle in other orbitals than the crystal's, which isn't checked directly. In our tests that moved a metal's surface energy by about 0.1 J/m², and made an oxide's far too high.", "The moments are sizes, for each element's outermost atoms, however deep those lie. Each is within a sphere whose radius is about 0.4 of its atom's shortest bond, so a change in that bond at the face changes the value by that alone.", "The cut breaks 16.4 Pu–H (2.30 Å) bonds per nm², for the two new faces together.", "The slab's atoms weren't shaken in DFT, so any distortion that orders the orbitals at the face may have been missed. In our tests with a U on six faces whose ions have a choice of orbitals, shaking lowered two surface energies, by 12 and 23%.", "The slab is bare and stoichiometric. A learned potential (PET-OMat) chose its cut and starting positions, from which r²SCAN relaxed it, with its middle held. A reconstruction may have been missed.", "The remaining notes are on the crystal's structure and ground state.", "A partly filled 5f shell has several states in r²SCAN, and a calculation can end in one that is up to 0.1 eV per atom above the lowest, with another gap and another ranking of the magnetic orders.", "r²SCAN puts the filled 5f levels of plutonium too high and the empty ones too low, so the real gap may be much wider than r²SCAN's.", "With spin–orbit coupling a gap in r²SCAN is usually too narrow, so it needn't be nearer the real one than the gap without.", "r²SCAN can choose the wrong magnetic order, or give one to a crystal that really has none."], "caution": "Some of these results are doubtful; see the notes after them.", "values": {"surface_energy_J_per_m2": 0.75, "ionisation_energy_eV": 4.04, "electron_affinity_eV": 3.87, "ionisation_energy_hse06_eV": 5.19, "electron_affinity_hse06_eV": 4.12, "gap_at_face_eV": 0.17, "tensile_surface_stress_averaged_over_directions_N_per_m": 0.9, "outer_atoms_move_out_from_slab_middle_A": {"H": -0.02}, "moment_within_spheres_of_topmost_atoms_μB": {"Pu": 4.14}, "their_moment_within_spheres_in_the_crystal_μB": {"Pu": 4.12}}, "structure": {"cell": {"a": 3.752, "c": 6.714}, "sites": [["Pu", "2c", "1/3", "2/3", 0.25], ["H", "2b", 0, 0, 0.25], ["H", "4f", "1/3", "2/3", 0.5922]], "relaxed_in": "r²SCAN", "starting_structure": "a calculated one from the Materials Project", "slab": {"atoms": 24, "thickness_A": 20.1, "surface_cell": {"a": 3.75, "b": 3.75, "gamma": 120.0}}}, "ground_state": {"method": "r²SCAN", "program": "dft", "energy_above_hull_meV_per_atom": 0, "magnetic_order": "antiferromagnetic"}, "notes_on_the_results": {"notes": ["The values leave out spin–orbit coupling, which takes the crystal's gap from 0.17 to 0.00 eV, and can move both band edges. If it inverts the bands, the real face may have states that cross the gap.", "The remaining notes are on the crystal's structure and ground state.", "The ground state's moments on plutonium are the spins alone, without the orbital moments that spin–orbit coupling brings. The real moments on plutonium, and their order, may be quite different, or they may vanish."]}, "run_times": {"this_property": ["The learned potential PET-OMat, first guess at the structure, which DFT may not use (8 atoms): 8 s on 4 vCPUs (Intel Xeon).", "The learned potential PET-OMat, screening and relaxations of candidate slabs, 3 runs (at most 96 atoms): from 89 s (1 face) to 4.9 min (12 faces) on 16 vCPUs (AMD EPYC), summing to 8.7 min.", "r²SCAN relaxation in a fixed cell, 6 runs (spin-polarised, cell with vacuum): from 26 s (16 atoms, 36 k-points, 4 steps) to 5.0 min (32 atoms, 18 k-points, 7 steps) on 16 vCPUs, summing to 18 min.", "r²SCAN single point, 6 runs (spin-polarised): from 22 s (8 atoms, 384 k-points) to 3.6 min (32 atoms, 15 k-points, cell with vacuum) on 4 vCPUs, summing to 7.6 min.", "r²SCAN single point, 6 runs (spin-polarised, cell with vacuum): from 27 s (24 atoms, 64 k-points) to 4.9 min (48 atoms, 32 k-points) on 16 vCPUs, summing to 13 min.", "r²SCAN single point with band energies, 3 runs (spin-polarised, cell with vacuum): from 35 s (24 atoms, 64 k-points, bands at 16 k-points) to 5.5 min (48 atoms, 32 k-points, bands at 35 k-points) on 16 vCPUs (AMD EPYC), summing to 9.1 min.", "r²SCAN single point with band energies, 2 runs (8 atoms, bands at 1 k-point, spin-polarised): 8 s (108 k-points) and 12 s (320 k-points) on 4 vCPUs (AMD EPYC).", "HSE06 single point, 5 runs (spin-polarised): from 16 s (8 atoms, 108 k-points) to 20 min (32 atoms, 15 k-points, cell with vacuum) on 16 vCPUs (AMD EPYC), summing to 42 min.", "PBEsol+U single point, 2 runs (8 atoms, 48 k-points, spin-polarised): 2 to 4 s each on 4 vCPUs (AMD EPYC).", "PBEsol+U search for the lowest filling of the orbitals (8 atoms, 48 k-points, spin-polarised, light settings): 3 s on 4 vCPUs (AMD EPYC).", "Together these used 25 vCPU-hours.", "These runs were for 3 cuts of its faces together."]}}